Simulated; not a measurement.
{"formula": "LuFeO3", "space_group": "Pnma", "property": "the gap and the moments in a hybrid functional", "method": {"name": "a hybrid functional, starting from the crystal as relaxed in r²SCAN+U (U = 2.5 eV on Fe)", "program": "dft", "settings": {"hybrid": "r2SCANh"}, "run_in": "r²SCANh", "as_run": ["The DFT code calculated the crystal as relaxed in r²SCAN+U, with no atom moved and in its magnetic order, in r²SCANh, which has 10% exact exchange at every range, with the rest of exchange and correlation from r²SCAN."], "in_general": "Bands and any moments are made self-consistent in the hybrid from the ground state's magnetic order, with atoms held and without spin–orbit coupling. The less a crystal screens, the more exact exchange it needs. In our tests against 125 nonmagnetic solids' measured gaps, HSE06 was mostly nearer where PBE0 gave under 5 eV, which averaged 0.5 too wide. PBE0 was nearer above. Beyond 6.5 eV both fell short. The DFT code gives the levels and the moments, and our own scripts find the band edges among them."}, "notes": ["The DFT code calculated the crystal as relaxed in r²SCAN+U, with no atom moved and in its magnetic order, in r²SCANh, which has 10% exact exchange at every range, with the rest of exchange and correlation from r²SCAN."], "structure": {"cell": {"a": 5.553, "b": 7.588, "c": 5.204}, "sites": [["Lu", "4c", 0.0717, 0.25, 0.478], ["Fe", "4a", 0, 0, 0], ["O", "4c", 0.4519, 0.25, 0.6244], ["O", "8d", 0.1933, 0.5633, 0.6896]], "relaxed_in": "r²SCAN+U (U = 2.5 eV on Fe)", "starting_structure": "a measured one from the Crystallography Open Database"}, "values": {"band_gap_by_r²SCANh_in_eV": 3.12}, "notes_on_the_results": {"notes": ["Band gap (r²SCANh): 3.12 eV, direct, at the zone-boundary point k = (0, 0.5, 0.5). r²SCAN+U's own gap is 2.74 eV, and direct. Here k is in the reciprocal axes of the conventional cell.", "Moments in r²SCANh: Fe 3.94 (3.93 before) μB, with a net moment of 0.00 μB per formula unit."]}, "run_times": {"this_calculation": ["r²SCANh single point with band energies (20 atoms, 32 k-points, bands at 2 k-points, spin-polarised): 67 s on 16 vCPUs (AMD EPYC).", "PBEsol+U single point (20 atoms, 18 k-points, spin-polarised): 7 s on 4 vCPUs (AMD EPYC).", "r²SCANh single point (20 atoms, 32 k-points, spin-polarised): 84 s on 16 vCPUs (AMD EPYC).", "Together these used 41 vCPU-minutes."]}}